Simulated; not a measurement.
{"material": "ZrCuGa", "structure_type": "space group P6_3/mmc", "space_group": "P6_3/mmc (194)", "method": "Plane-wave PAW DFT, on a perfect, fully ordered crystal. r²SCAN, PBEsol and RPBE each relaxed it at 0 K within its space group, and searched its primitive cell for a lower electronic or magnetic state. Each keeps its own lattice. The main method is r²SCAN, whose lattice and moments any further method takes, with no such search. Spin–orbit coupling is left out unless it's named. The linearised Boltzmann equation was solved with harmonic phonons and their couplings from density-functional perturbation theory. It leaves out thermal expansion, anharmonicity, defects, and scattering by other electrons or by spins. A mean resistivity is that of the mean conductivity. A mean free path is the Fermi surface's ρλ over the resistivity, unless it's weighted by the current.", "lab_check": "This method missed its lab check. At room temperature the main method differed from the measured phonon-limited resistivities of 10 compounds by a factor of 1.6 on average (7 too low). Studies of one compound can differ by 70%. It differed from 16 less certain values, most of which include defects' resistance, by a factor of 1.9 on average (15 too low).", "conventional_cell_by_method": {"r²SCAN": {"a_A": 4.2015, "c_A": 6.4605}, "PBEsol": {"a_A": 4.1883, "c_A": 6.3548}, "RPBE": {"a_A": 4.2883, "c_A": 6.4793}}, "primitive_cell_in_r²SCAN": {"vectors_A": [[4.2015, 0.0, 0.0], [-2.1008, 3.6386, 0.0], [0.0, 0.0, 6.4605]], "fractional_sites": [["Zr", 0.0, 0.0, 0.0], ["Zr", 0.0, 0.0, 0.5], ["Cu", 0.3333, 0.6667, 0.25], ["Cu", 0.6667, 0.3333, 0.75], ["Ga", 0.3333, 0.6667, 0.75], ["Ga", 0.6667, 0.3333, 0.25]]}, "doubts": ["Some of these results are doubtful; see the notes after them."], "no_result_at_295_K": {"r²SCAN": "Its harmonic phonons have imaginary modes, of up to 17i meV, beside which the resistivity has no converged value. With any such modes left out, the bulk's mean came to 44.1 µΩ cm at 295 K, which may be far off.", "PBEsol": "Its harmonic phonons have imaginary modes, of up to 16i meV, beside which the resistivity has no converged value. With any such modes left out, the bulk's mean came to 45.7 µΩ cm at 295 K, which may be far off.", "RPBE": "Its harmonic phonons have imaginary modes, of up to 15i meV, beside which the resistivity has no converged value. With any such modes left out, the bulk's mean came to 53.8 µΩ cm at 295 K, which may be far off.", "r²SCAN with spin–orbit coupling": "Its harmonic phonons have imaginary modes, of up to 17i meV, beside which the resistivity has no converged value. With any such modes left out, the bulk's mean came to 44.7 µΩ cm at 295 K, which may be far off."}, "no_result_at_373_K": {"r²SCAN": "Its harmonic phonons have imaginary modes, of up to 17i meV, beside which the resistivity has no converged value. With any such modes left out, the bulk's mean came to 55.4 µΩ cm at 373 K, which may be far off.", "PBEsol": "Its harmonic phonons have imaginary modes, of up to 15i meV, beside which the resistivity has no converged value. With any such modes left out, the bulk's mean came to 57.1 µΩ cm at 373 K, which may be far off.", "RPBE": "Its harmonic phonons have imaginary modes, of up to 14i meV, beside which the resistivity has no converged value. With any such modes left out, the bulk's mean came to 67.6 µΩ cm at 373 K, which may be far off.", "r²SCAN with spin–orbit coupling": "Its harmonic phonons have imaginary modes, of up to 17i meV, beside which the resistivity has no converged value. With any such modes left out, the bulk's mean came to 56.1 µΩ cm at 373 K, which may be far off."}, "no_result_at_673_K": {"r²SCAN": "Its harmonic phonons have imaginary modes, of up to 16i meV, beside which the resistivity has no converged value. With any such modes left out, the bulk's mean came to 97.7 µΩ cm at 673 K, which may be far off.", "PBEsol": "Its harmonic phonons have imaginary modes, of up to 14i meV, beside which the resistivity has no converged value. With any such modes left out, the bulk's mean came to 101 µΩ cm at 673 K, which may be far off.", "RPBE": "Its harmonic phonons have imaginary modes, of up to 13i meV, beside which the resistivity has no converged value. With any such modes left out, the bulk's mean came to 117 µΩ cm at 673 K, which may be far off.", "r²SCAN with spin–orbit coupling": "Its harmonic phonons have imaginary modes, of up to 16i meV, beside which the resistivity has no converged value. With any such modes left out, the bulk's mean came to 99.1 µΩ cm at 673 K, which may be far off."}, "notes_on_the_results": {"doubts": ["Its lattice has imaginary harmonic phonons at 295 K in r²SCAN, PBEsol, RPBE and r²SCAN with spin–orbit coupling, of up to 17i meV. Whether the real crystal keeps this structure wasn't calculated."]}, "run_times": ["r²SCAN relaxation of the crystal, with a search for lower electronic states, in the DFT code (6 atoms): 60 s on 32 vCPUs (Intel Xeon).", "PBEsol relaxation of the crystal, with a search for lower electronic states, in the DFT code (6 atoms): 50 s on 32 vCPUs (AMD EPYC 9755).", "RPBE relaxation of the crystal, with a search for lower electronic states, in the DFT code (6 atoms): 59 s on 32 vCPUs (AMD EPYC 9755).", "r²SCAN phonons and phonon-limited resistivity, in the DFT code, 2 runs (6 atoms): 485 to 1,019 s each on 32 vCPUs (AMD EPYC, AMD EPYC 9755).", "PBEsol phonons and phonon-limited resistivity, in the DFT code, 2 runs (6 atoms): 482 to 969 s each on 32 vCPUs (AMD EPYC 9755, Intel Xeon).", "RPBE phonons and phonon-limited resistivity, in the DFT code, 2 runs (6 atoms): 645 to 886 s each on 32 vCPUs (AMD EPYC, Intel Xeon).", "r²SCAN with spin–orbit coupling phonons and phonon-limited resistivity, in the DFT code (6 atoms): 206 s on one H100.", "r²SCAN with spin–orbit coupling phonons and phonon-limited resistivity, in the DFT code (6 atoms): 3,139 s on 32 vCPUs (AMD EPYC).", "r²SCAN phonons and phonon-limited resistivity, in the DFT code (6 atoms): 224 s on one H100."]}